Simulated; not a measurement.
{"formula": "Pb8Zn(BO3)6", "space_group": "R-3", "property": "electric field gradients and quadrupole couplings", "method": {"name": "r²SCAN", "program": "dft", "known_error": "In our tests on 74 crystals, 83 quadrupole couplings of various elements lay typically 10% from the measured ones, and within 25% four times in five, though small ones can be far off."}, "notes": ["The gradients are for atoms at rest. Vzz is the tensor's principal value of largest size. A coupling is the size of eQVzz/h, for the isotope's tabulated quadrupole moment Q (Stone, IAEA, INDC(NDS)-0833, 2021). A site's number counts its element's sites in the structure's order.", "Spin–orbit coupling is left out, which can move the gradients at and beside Pb. In our tests it moved some heavy elements' by next to nothing, and Bi's in Bi₂Se₃ by over half.", "We haven't compared a gradient at Pb1 and Pb2 with measurement, so the known error doesn't cover it.", "The remaining notes are on the crystal's structure and ground state.", "The gap in r²SCAN is typically 20 to 30% too narrow, by our tests.", "With spin–orbit coupling a gap in r²SCAN is usually too narrow, so it needn't be nearer the real one than the gap without."], "caution": "Some of these results are doubtful; see the notes after them.", "structure": {"cell": {"a": 9.59, "c": 18.251}, "sites": [["Pb", "6c", 0, 0, 0.1907], ["Pb", "18f", 0.0333, 0.2695, 0.5853], ["Zn", "3a", 0, 0, 0], ["B", "18f", 0.0183, 0.6034, 0.5724], ["O", "18f", 0.0081, 0.3999, 0.129], ["O", "18f", 0.03, 0.187, 0.072], ["O", "18f", 0.0663, 0.5596, 0.4138]], "relaxed_in": "r²SCAN", "starting_structure": "a calculated one from the Materials Cloud three-dimensional crystals database, as copied in the data set Massive Atomic Diversity"}, "values": {"sites": {"Pb1": {"Vzz_1e21_V_per_m2": 5.62, "asymmetry": 0.0}, "Pb2": {"Vzz_1e21_V_per_m2": -31.4, "asymmetry": 0.41}, "Zn": {"Vzz_1e21_V_per_m2": -1.4, "asymmetry": 0.0, "isotope": "67Zn", "quadrupole_coupling_size_MHz": 4.14, "highest_NQR_line_MHz": 1.24}, "B": {"Vzz_1e21_V_per_m2": 2.63, "asymmetry": 0.0, "Vzz_axis": "at 89° to its shortest bond (to O)", "isotope": "11B", "quadrupole_coupling_size_MHz": 2.58, "highest_NQR_line_MHz": 1.29}, "O1": {"Vzz_1e21_V_per_m2": -6.54, "asymmetry": 0.84, "isotope": "17O", "quadrupole_coupling_size_MHz": 4.05, "highest_NQR_line_MHz": 1.1}, "O2": {"Vzz_1e21_V_per_m2": 4.46, "asymmetry": 0.62, "isotope": "17O", "quadrupole_coupling_size_MHz": 2.76, "highest_NQR_line_MHz": 0.779}, "O3": {"Vzz_1e21_V_per_m2": 4.89, "asymmetry": 0.68, "isotope": "17O", "quadrupole_coupling_size_MHz": 3.03, "highest_NQR_line_MHz": 0.845}}}, "ground_state": {"method": "r²SCAN", "program": "dft", "energy_above_hull_meV_per_atom": 6, "magnetic_order": "none"}, "notes_on_the_results": {"notes": ["Among the atoms of B, Vzz lies along 3 different directions.", "By Löwdin's projections, B's p orbital along the axis of Vzz holds 0.55 electrons, and the two across it 0.64 each on average. These counts move charge from anions to cations, so they compare only between sites with like neighbours, and to about 0.03 electron. In our tests an imbalance of under 0.2 electron followed the gradient poorly.", "Where the asymmetry is near 1, Vzz's sign and axis say little."]}, "run_times": {"this_property": ["r²SCAN single point with electric field gradients (33 atoms, 80 k-points): 14 s on 16 vCPUs (AMD EPYC).", "r²SCAN single point (33 atoms, 80 k-points): 17 s on 16 vCPUs (AMD EPYC).", "Together these used 8.3 vCPU-minutes."]}}